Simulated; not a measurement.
{"formula": "Ba2Ni3Fe8Sb2O22", "space_group": "C2/m", "property": "effective masses", "method": {"name": "r²SCAN+U without spin–orbit coupling or phonons, as the bare bands' conductivity masses, averaged over each edge's carriers at 300 K", "program": "The DFT code and BoltzTraP2 26.3.1"}, "notes": ["A carrier's mass is the harmonic mean over directions.", "The distance to the next band is the least at one k-point, among the states within 0.1 eV of the edge.", "A density-of-states mass is that of one band with both spins which would hold as many carriers.", "The moments are held in their order, which a real crystal may have lost at 300 K. Another order, even of nearly the same energy, can halve or double a heavy mass.", "Values are capped at 50 mₑ. A heavier mass is only rough, and the interpolation's noise can make it far too light.", "These masses can depend strongly on the U, and with the same U two codes differed by a quarter in one of our tests. Real carriers in such a crystal may hop as small polarons, which are left out.", "The remaining notes are on the crystal's structure and ground state.", "In our tests on oxides, the gap in r²SCAN with a U missed measured ones by 0.5 eV on average, and was about as often too wide as too narrow.", "r²SCAN+U can choose the wrong magnetic order, or give one to a crystal that really has none.", "With a U, an order of the d orbitals can distort a crystal far more than it really does."], "caution": "Some of these results are doubtful; see the notes after them.", "values": {"electron_mass_mₑ": 3.4, "electron_masses_by_direction_mₑ": {"along b": 2.2, "along a": 2.8, "along c": 15}, "electron_density_of_states_mass_mₑ": 2.0, "effective_density_of_conduction_states_at_300_K_per_cm3": 6.9e+19, "conduction_bottom_at": "Γ", "distance_to_the_next_conduction_band_of_its_spin_eV": 0.01, "distance_to_the_conduction_bottom_of_the_other_spin_eV": 0.62, "hole_mass_mₑ": 1.6, "hole_masses_by_direction_mₑ": {"along a": 0.61, "along b": 5.4, "along c": "over 50"}, "hole_density_of_states_mass_mₑ": 2.2, "effective_density_of_valence_states_at_300_K_per_cm3": 8.5e+19, "valence_top_at": "Γ", "distance_to_the_next_valence_band_of_its_spin_eV": 0.03, "distance_to_the_valence_top_of_the_other_spin_eV": 0.41}, "structure": {"cell": {"a": 10.327, "b": 5.901, "c": 14.25, "beta": 90.11}, "sites": [["Ba", "4i", 0.3307, 0, 0.4256], ["Ni", "2a", 0, 0, 0], ["Ni", "4i", 0.0022, 0, 0.6226], ["Fe", "4i", 0.1669, 0, 0.1717], ["Fe", "4i", 0.333, 0, 0.9549], ["Fe", "8j", 0.084, 0.2508, 0.8285], ["Sb", "4i", 0.3336, 0, 0.6762], ["O", "4i", 0.0003, 0, 0.2394], ["O", "4i", 0.1587, 0, 0.9139], ["O", "4i", 0.1816, 0, 0.5938], ["O", "4i", 0.3329, 0, 0.0906], ["O", "4i", 0.4987, 0, 0.2462], ["O", "8j", 0.0789, 0.239, 0.0868], ["O", "8j", 0.0959, 0.2673, 0.4072], ["O", "8j", 0.2498, 0.2498, 0.7558]], "relaxed_in": "r²SCAN+U (U = 2.4 eV on Ni and 2.5 eV on Fe)", "starting_structure": "a calculated one from the Materials Project"}, "ground_state": {"method": "r²SCAN+U", "program": "dft", "energy_above_hull_meV_per_atom": 42, "magnetic_order": "ferrimagnetic", "kind_of_order_is_decided_in_this_method": false}, "notes_on_the_results": {"notes": ["Holes, whose edge lies at Γ: 0.61 mₑ along a, 5.39 along b and 12000 along c, with a harmonic mean of 1.64. Their density-of-states mass, that of one band with both spins which would hold as many carriers as all their valleys do, is 2.25 mₑ. At the edge's own wavevector, the next band of its spin lies 0.08 eV lower. Among the states within 0.1 eV of the edge, that vertical distance falls to about 0.03 eV. The other spin's edge lies about 0.41 eV lower.", "The gap of these bands, 0.77 eV, is well under HSE06's, 1.49, but HSE06 can overstate the gaps of such compounds, so either may be the nearer.", "The remaining notes are on the crystal's structure and ground state.", "The crystal's relaxation began in space group P-3m1 with 37 atoms in the primitive cell, and didn't keep that symmetry.", "The magnetic order is undecided, since the lowest states are too close to rank with confidence.", "The gap depends on the order: in r²SCAN+U and on the same k-points, another state, with opposed spins and no net moment, has a gap that is 0.06 eV wider."], "on_the_method": {"known_error": "We have no test on magnets or on bands as narrow as its electrons', whose masses depend strongly on the functional and the U, and whose real carriers often hop as small polarons."}}, "run_times": {"this_property": ["r²SCAN+U single point with band energies, 7 runs (37 atoms, 120 k-points, spin-polarised): from 43 s (bands at 39 k-points) to 4.8 min (bands at 231 k-points) on 16 vCPUs, summing to 18 min.", "BoltzTraP2, band interpolation and Boltzmann transport (37 atoms, 10 bands, 500 irreducible k-points): 6 s on 4 vCPUs (AMD EPYC).", "Together these used 4.8 vCPU-hours."]}}